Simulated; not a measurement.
{"formula": "Ca8IrPd2", "space_group": "Cm", "property": "orbital make-up of the electronic states", "method": {"name": "r²SCAN, with Löwdin's projections of the states", "program": "our DFT code", "known_error": "In our tests on 61 crystals, our DFT code and VASP agreed within 0.05 eV on a centre and 1 point on a share nine times in ten, but another choice of orbitals often changes a share by 10 to 60% of itself, and typically moves a centre by 0.1 eV, or by 0.3 for an early metal's d and 0.7 for a metal's p."}, "notes": ["Our DFT code projects the states on free atoms' orbitals, made orthogonal by Löwdin's method, and our own script averages over energy, so counts and shares are approximate.", "A shell's centre is the mean energy of the middle 80% of its filled states, over all its element's atoms, and its marks are the means around their 10% and 90% points. Its count includes its share of the bonds, so a formally empty shell has one too.", "Energies are from the Fermi level, and states are counted down to −12 eV. A shell may have gaps between its marks, so its centre is a mean and needn't be a level. Weight in a distant band can pull a mark far out, and the centre too.", "Densities of states are of both spins, and are converged to about 5%, except beside narrow peaks and in dips. Those at the Fermi level are averaged over about 0.1 eV, so beside a steep edge they take in its tail.", "The rest of the states lies in shells that aren't named, such as most elements' outer s, or in no orbital, as between the atoms. Most metals' empty p shells aren't projected on, so their neighbours' counts and shares take in part of that weight.", "The empty d shell of Ca is projected on for the shares, and not for the counts.", "The d shell of Ca is wide enough to take in part of the neighbours' states, so its weight at the Fermi level can be too high.", "These states are calculated without spin–orbit coupling, which would split Ir 5d."], "structure": {"cell": {"a": 8.478, "b": 13.125, "c": 6.537, "beta": 112.89}, "sites": [["Ca", "2a", 0, 0, 0], ["Ca", "2a", 0.3122, 0, 0.6278], ["Ca", "4b", 0.1348, 0.3079, 0.7724], ["Ca", "4b", 0.3685, 0.3723, 0.3842], ["Ca", "4b", 0.4412, 0.1352, 0.1678], ["Ir", "2a", 0.6493, 0, 0.0146], ["Pd", "4b", 0.1897, 0.1872, 0.3663]], "relaxed_in": "r²SCAN", "starting_structure": "a calculated one from the Alexandria database"}, "values": {"filled_shells": {"Ir 5d": {"electrons_per_atom": 8.9, "centre_eV": -2.02, "lower_mark_eV": -2.3, "upper_mark_eV": -1.7}, "Pd 4d": {"electrons_per_atom": 9.7, "centre_eV": -2.91, "lower_mark_eV": -3.2, "upper_mark_eV": -2.6}}, "states_at_the_fermi_level_per_eV_per_atom": 0.53, "mean_states_per_eV_per_atom_in_ranges_from_the_fermi_level": {"−1.5 to 0 eV": 0.48, "−0.3 to 0 eV": 0.57, "0 to 0.3 eV": 0.51, "0 to 1.5 eV": 0.86}, "shares_at_the_fermi_level_percent": {"Ca 3d": 55, "Ir 5d": 4, "Pd 4d": 2, "the rest": 39}, "states_at_the_fermi_level_per_eV_per_atom_of_its_element": {"Ca 3d": 0.4, "Ir 5d": 0.2, "Pd 4d": 0.064}}, "ground_state": {"method": "r²SCAN", "program": "our DFT code", "energy_above_hull_meV_per_atom": 72, "magnetic_order": "none"}, "notes_on_the_results": {"notes": ["Within 1.5 eV of the Fermi level the density of states, per eV and atom and averaged over about 0.1 eV, is highest (1.35) at the upper end of that range. Within 1.5 eV of the Fermi level it is lowest (0.34) at the lower end of that range."]}, "run_times": {"this_property": ["Our DFT code, r²SCAN single point with density of states, 2 runs (11 atoms, 6×6×6 k-mesh, 1,100-point k-mesh for the density of states): 76 s to 4.3 min each on 16 vCPUs.", "Of these, the runs added for the analysis of the shells (methods run: r²SCAN) used 20 vCPU-minutes.", "Of these, the runs added for the analysis of the Fermi level (methods run: r²SCAN) used 68 vCPU-minutes.", "A calculation may also rest on runs that weren't added for it."]}}